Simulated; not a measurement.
{"formula": "Y2Co3Si", "space_group": "P6_3/mmc", "property": "magnetic ground state among collinear orders", "method": {"name": "r²SCAN", "program": "dft", "known_error": "On metals of V to Ni other than oxides and halides in our tests, it told rightly whether a magnet has a net moment or is an antiferromagnet in 82 of 96, made strong magnets' net moments 14% too large on average, and gave moments to 13 of 22 that have no magnetic order. Its competing phases and elements may have used any of our builds. Put on one zero, their energies agreed within 0.13 meV per atom in nine of ten, but about one magnetic run in fifty ended in another state."}, "notes": ["The moments are spins alone, and a site's is that within a sphere whose radius is about 0.4 of its atom's shortest bond.", "Moments that are too large can reverse the polarisation's sign, as they do in iron.", "r²SCAN puts the magnetic metals Cr, Fe and Co too low in energy beside many of their compounds, so one that has been made can seem unstable, most of all where that element is among its competing phases.", "In our tests r²SCAN made most magnetic metals' net moments too large, a few by over half. A weak moment can be several times too large, and even a large one may not be real."], "caution": "Some of these results are doubtful; see the notes after them.", "structure": {"cell": {"a": 5.124, "c": 8.433}, "sites": [["Y", "4f", "1/3", "2/3", 0.0675], ["Co", "6h", 0.8283, 0.6566, 0.25], ["Si", "2a", 0, 0, 0]], "relaxed_in": "r²SCAN", "starting_structure": "a calculated one from the Alexandria database"}, "values": {"magnetic_order": "ferromagnetic", "kind_of_order_is_decided_in_this_method": false, "net_moment_μB_per_formula_unit": 3.52, "magnetisation_T": 0.43, "site_moments_μB": {"Y": -0.25, "Co": 1.63}, "spin_polarisation_at_fermi_level_percent": -2, "list_of_orders": [{"order": "spins opposed in none of the Co–Co pairs at 2.48 Å, none at 2.64 Å and all at 4.48 Å", "energy_meV_per_magnetic_atom": -0.6}, {"order": "parallel spins", "energy_meV_per_magnetic_atom": 0}, {"order": "spins opposed in none of the Co–Co pairs at 2.48 Å, none at 2.64 Å and half at 4.48 Å", "energy_meV_per_magnetic_atom": 0.6}, {"order": "spins opposed in none of the Co–Co pairs at 2.48 Å, 2/3 at 2.64 Å and 2/3 at 4.48 Å", "energy_meV_per_magnetic_atom": 63}]}, "ground_state": {"method": "r²SCAN", "program": "dft", "energy_above_hull_meV_per_atom": 88}, "notes_on_the_results": {"notes": ["By their coarse meshes of k-points, the list's energies can be several meV off.", "The polarisation is averaged over about 0.1 eV, and is negative since it favours the minority spin.", "The magnetic order is undecided, since the lowest states are too close to rank with confidence. One of them has opposed spins and no net moment, and the values are for another.", "This is the lowest state found from 20 collinear starts. The list's distances and energies, per Co, are from rougher runs with fewer k-points, on the structure relaxed from parallel spins. With the two compared states relaxed and with the full k-points, the best other state lies within 0.1 meV per Co of it. The list leaves out further states, from +67 up."]}}